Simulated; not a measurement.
{"formula": "Mn2Rh3Zn", "space_group": "Cmmm", "property": "relaxed structure and formation energy", "method": {"name": "r²SCAN", "program": "dft", "known_error": "On magnetic metals in our tests, it missed measured formation enthalpies by 0.08 eV per atom and volumes by 2% on average. Its competing phases and elements may have used any of our builds. Put on one zero, their energies agreed within 0.13 meV per atom in nine of ten, but about one magnetic run in fifty ended in another state."}, "notes": ["A learned potential took the relaxation's first steps, and DFT finished it. No distortion of lower symmetry was looked for, except any that an order of spins or orbitals brings, so the crystal may be unstable against one.", "The hull is built from a list of measured and predicted phases of these elements, in the same method. Most of those were relaxed by a learned potential and then loosely by DFT, which in a few left the potential's cell as it was.", "In our tests the cohesive energies of 22 transition metals missed by 0.4 eV per atom on average, and a compound carries its elements' errors in proportion.", "The states at the Fermi level are averaged over about 0.1 eV.", "A label such as Mn1 counts that element's sites, in the structure's order.", "The formation energy is relative to antiferromagnetic δ-Mn (lower in r²SCAN than its usual form), fcc Rh and hcp Zn.", "Our list of phases has no other structure of this formula, so none was compared.", "r²SCAN can give a metal moments that are too large, or that the real one lacks, and can choose the wrong order.", "r²SCAN's large moments on Mn made several metals' volumes over 5% too large in our tests."], "caution": "Some of these results are doubtful; see the notes after them.", "structure": {"cell": {"a": 4.281, "b": 12.834, "c": 5.98}, "sites": [["Mn", "2a", 0, 0, 0], ["Mn", "2d", 0, 0, 0.5], ["Mn", "4i", 0, 0.3337, 0], ["Rh", "4l", 0, 0.5, 0.2505], ["Rh", "8n", 0, 0.1674, 0.252], ["Zn", "4j", 0, 0.3346, 0.5]], "relaxed_in": "r²SCAN", "before_relaxation": {"source": "a calculated one from the Alexandria database", "space_group": "Cmmm", "cell": {"a": 4.296, "b": 12.873, "c": 6.015}, "sites": [["Mn", "2a", 0, 0, 0], ["Mn", "2d", 0, 0, 0.5], ["Mn", "4i", 0, 0.333, 0], ["Rh", "4l", 0, 0.5, 0.246], ["Rh", "8n", 0, 0.1661, 0.2469], ["Zn", "4j", 0, 0.3345, 0.5]]}}, "values": {"formation_energy_eV_per_atom": -0.443, "energy_above_hull_meV_per_atom": 5, "cohesive_energy_eV_per_atom": 4.48, "band_gap_eV": 0.0, "states_at_fermi_level_per_eV_per_atom": 0.61, "unenhanced_sommerfeld_coefficient_mJ_per_K2_per_mol_of_atoms": 1.44, "density_g_per_cm3": 9.78, "volume_Å3_per_atom": 13.69, "magnetic_order": "antiferromagnetic", "kind_of_order_is_decided_in_this_method": true, "net_moment_μB_per_formula_unit": 0.0, "dimensions_of_bonding": 3, "is_polar": false, "nearest_neighbours_Å": {"Rh–Zn": 2.59, "Mn–Rh": 2.61}, "neighbours": {"Mn1": "8 Rh (4 at 2.61 and 4 at 2.62 Å) and 6 Mn (2 at 2.99 and 4 at 3.02 Å)", "Mn2": "8 Rh at 2.61 Å, 2 Mn at 2.99 Å and 4 Zn at 3.01 Å", "Mn3": "8 Rh (4 at 2.61 and 4 at 2.62 Å), 2 Zn at 2.99 Å and 4 Mn (2 at 3.02 and 2 at 3.03 Å)", "Rh1": "2 Zn at 2.59 Å, 6 Mn at 2.61 Å and 6 Rh (1 at 2.98, 1 at 3.00 and 4 at 3.03 Å)", "Rh2": "3 Zn (2 at 2.60 and 1 at 2.61 Å), 5 Mn (2 at 2.61 and 3 at 2.62 Å) and 6 Rh (1 at 2.97, 3 at 3.01 and 2 at 3.03 Å)", "Zn": "8 Rh (2 at 2.59, 4 at 2.60 and 2 at 2.61 Å), 4 Mn (2 at 2.99 and 2 at 3.01 Å) and 2 Zn at 3.05 Å"}, "lowest_mixture_of_other_formulas": [{"formula": "MnRh2Zn", "space_group": "Fm-3m", "share_of_atoms": 0.667, "formation_energy_eV_per_atom": -0.461, "structure_is_from": "the Materials Project"}, {"formula": "MnRh", "space_group": "Pm-3m", "share_of_atoms": 0.333, "formation_energy_eV_per_atom": -0.42, "structure_is_from": "the Materials Project"}], "energy_above_that_mixture_meV_per_atom": 5}, "notes_on_the_results": {"notes": ["In its magnetic order, a distortion shifts atoms by up to 0.01 Å, which is averaged out in the structure that is given."]}, "run_times": {"relaxation_and_ground_state": ["The learned potential PET-OMat, first guess at the structure, which DFT may not use (12 atoms): 8 s on 4 vCPUs (AMD EPYC).", "r²SCAN single point, 8 runs (12 atoms, spin-polarised): from 25 s (72 k-points) to 55 s (192 k-points, light settings) on 4 vCPUs (Intel Xeon), summing to 4.6 min.", "r²SCAN single point, 17 runs (spin-polarised): from 9 s (24 atoms, 96 k-points, light settings) to 45 s (24 atoms, 288 k-points) on 16 vCPUs, summing to 5.6 min.", "r²SCAN relaxation, 3 runs (spin-polarised): from 15 s (12 atoms, 216 k-points, 5 steps) to 31 s (24 atoms, 108 k-points, 6 steps) on 16 vCPUs (AMD EPYC), summing to 67 s.", "r²SCAN single point with band energies (24 atoms, 288 k-points, bands at 114 k-points, spin-polarised): 1.7 min on 16 vCPUs (AMD EPYC).", "Together these used 2.6 vCPU-hours."]}}